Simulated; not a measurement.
{"formula": "In6TeO12", "space_group": "R-3", "property": "point defect", "of": {"defect": "In on Te's site"}, "method": {"name": "r²SCAN supercell at one k-point, searched from several starting structures in PBEsol, corrected for its size, and set against HSE06's band edges", "program": "VASP 6.6.1, with our DFT code for the band edges and the permittivity, and pydefect 0.10.1 for the correction", "known_error": "This sort of defect wasn't checked systematically, but donors' levels deeper than 0.1 eV were 0.4 eV from measured ones on average, and anion vacancies' 0.6 eV; formation energies were 0.5 eV off for Schottky and Frenkel pairs, nearly all in halides, and a like calculation of neutral oxygen vacancies was 0.8 eV off."}, "notes": ["Charges from +3 to −3 were calculated, in a supercell of 76 atoms whose images lie 9.5 Å apart. There, at one mean-value k-point, away from Γ, VASP relaxed 30 defect structures with PBEsol, and then, with r²SCAN, the best at each charge that the defect held. A relaxation stops, often at its first step in the second functional, once it is predicted to gain under 4 meV more in the first or 8 meV in the second, and that gain is counted. One that runs out of steps may have up to 50 meV left. The size correction (after Kumagai and Oba) uses a static permittivity of 14.0 to 15.0 by axis.", "O₂ is taken as no richer than at 1000 K and 1 bar, and all else is at 0 K.", "Each charge's spin was chosen at a k-point that splits degenerate levels, and in PBEsol unless another came close there, so a higher one may be the true one. Only the nearest neighbours are listed, so longer bonds may be left out. HSE06 often makes so wide a gap too narrow, by a few tenths of an eV or, in the widest, by over 2 eV, so levels may lie further from one edge or both than is given, and one just inside the true gap may be missed. The edges' error also passes into the formation energies of charged states, and of those with a shallow or localised carrier.", "The remaining notes are on the crystal's structure and ground state.", "The gap of an oxide of Zn, Cd, In or tetravalent Sn in r²SCAN is often half the real one."], "values": {"host_band_gap_eV": 2.87, "stable_charges": null, "transition_levels": [{"charges": "0/-1", "above_valence_band_eV": null, "below_conduction_band_eV": null}, {"charges": "-1/-2", "above_valence_band_eV": null, "below_conduction_band_eV": null}, {"charges": "-2/-3", "above_valence_band_eV": null, "below_conduction_band_eV": null}], "formation_energy_with_fermi_level_at_valence_band_top_eV": {"0": null, "-1": null, "-2": null, "-3": 10.56}, "formation_energy_with_fermi_level_in_mid_gap_eV": null, "growth_for_these_energies": {"favours_the_defect": "most", "chemical_potentials_from_elements_at_0_K_eV": {"In": -2.98, "Te": -1.68}, "in_equilibrium_with": ["O₂ gas at 1000 K and 1 bar", "solid In₂O₃ from the Materials Project", "solid In₂TeO₆ from the Materials Project"]}, "opposite_growth": {"chemical_potentials_from_elements_at_0_K_eV": {"In": -2.23, "Te": -0.19}, "in_equilibrium_with": ["solid In₂O₃ from the Materials Project", "solid In₂TeO₆ from the Materials Project", "solid In₂(TeO₃)₃ from the Materials Project"], "adds_to_formation_energy_eV": 0.75}, "unpaired_electrons": {"0": 3, "-1": 2, "-2": 1, "-3": 0}}, "structure": {"cell": {"a": 9.479, "c": 9.016}, "sites": [["In", "18f", 0.0361, 0.2507, 0.6447], ["Te", "3a", 0, 0, 0], ["O", "18f", 0.0221, 0.2207, 0.3962], ["O", "18f", 0.0272, 0.1839, 0.8842]], "relaxed_in": "r²SCAN", "starting_structure": "a calculated one from the Materials Project"}, "ground_state": {"method": "r²SCAN", "program": "our DFT code", "energy_above_hull_meV_per_atom": 4, "magnetic_order": "none"}, "notes_on_the_results": {"notes": ["Aligned by the mean electrostatic potential, HSE06's valence-band top lies 0.75 eV below r²SCAN's, and its conduction-band bottom 0.21 eV above r²SCAN's, whose gap is 1.90 eV with the supercell's settings. These values leave out spin–orbit coupling, which hardly changes the ground state's gap. Unless it is said below, a deep level stays put while those edges move, so its depth changes by that edge's shift.", "At a charge of +3 and 0 the hole has a wide orbital made of the band's own states, so that hole's energy is counted from the valence-band top, and moves with it from r²SCAN to HSE06. It isn't clear whether one of its orbitals shifts with a band edge from r²SCAN to HSE06, which leaves its acceptor level (between 0.35 and 1.10 eV above the valence-band top) unsettled.", "At a charge of −3, it has 6 O at 2.16 Å, where Te had 6 O at 1.94 Å. At a charge of −2, with one unpaired electron and 65% of the atoms' spin on four O, it has 6 O at 2.14 Å, where Te had 6 O at 1.94 Å. At a charge of −1, with two unpaired electrons and 66% of the atoms' spin on six O, it has 6 O at 2.12 Å, where Te had 6 O at 1.94 Å. At a charge of 0, with three unpaired electrons and 58% of the atoms' spin on eight O, it has 6 O at 2.13 Å, where Te had 6 O at 1.94 Å. At a charge of +3, with six unpaired electrons, it has 6 O at 2.13 Å, where Te had 6 O at 1.94 Å.", "These energies put the crystal 4 meV per atom above its competing phases of other formulas, which is within the functional's error, so it is taken as level with them, which narrows the chemical potentials' range or fixes them.", "The following capture's numbers are only for information, and aren't settled, since the energy of one of its two charges isn't. At a charge of −2 the defect can capture a hole from the valence-band top, which frees 1.52 eV. The energy that the atoms then give to phonons is uncertain, since before they move the captured carrier may lie partly in a band, so it isn't given, and nor is what follows from it. Any error in HSE06's gap passes into these energies. The hole is taken from its band's edge, though by this method it first traps itself in this crystal, by 0.43 eV, which would lower the zero-phonon line by as much.", "This method gives each carrier all of its band edge's move from r²SCAN to HSE06, or none of it, though a carrier may really take a part. Carriers that several atoms near the defect share are given none, which may leave the calculated state too low at a charge of +1, 0, −1 and −2. Carriers in a wide orbital are given all of it, which raises the calculated state by 2.3 eV at a charge of +3, 2.3 eV at +2 and 1.5 eV at +1, and may be too much. So the energy at a charge of +3, +2, +1, 0, −1 or −2 turns on that, and isn't settled. That leaves the list of stable charges and the levels (+3/0), (0/−1), (−1/−2) and (−2/−3) unsettled.", "At a charge of +3, but for the move of the valence-band top to HSE06's, holes are bound hardly more deeply than in the perfect crystal, if at all, and may lie on the host. So that charge isn't counted. Whether a charge more positive than 0 is stable isn't known, since that turns on an energy that this method can't give.", "These numbers aren't settled, and are only for information. The charges that came out stable are +3, 0, −1, −2 and −3. With the Fermi level at the valence-band top, the formation energy came out at 6.28 eV at a charge of +3, 6.80 eV at +2, 6.75 eV at +1, 6.89 eV at 0, 7.24 eV at −1 and 8.76 eV at −2. Counted from the valence-band top, the runs put the level (+3/0) at 0.20 eV, the level (0/−1) at 0.35 eV, the level (−1/−2) at 1.52 eV and the level (−2/−3) at 1.80 eV. In mid-gap the formation energy came out at 5.81 eV."]}, "run_times": {"this_property": ["Our DFT code, HSE06 single point with band energies (19 atoms, 54 k-points, bands at 2 k-points): 71 s on 16 vCPUs (AMD EPYC).", "Our DFT code, r²SCAN single point with band energies (19 atoms, 100 k-points, bands at 4 k-points): 13 s on 4 vCPUs (AMD EPYC).", "Our DFT code, r²SCAN DFPT Γ-point phonons, permittivity and Born charges with their ground state (19 atoms, 81 k-points, further k-points of its own for the field's response): 58 s on 16 vCPUs (AMD EPYC).", "pydefect, finite-size charge corrections, 42 runs: 2 to 6 s each on 4 vCPUs, summing to 2.0 min.", "Its runs, timed or not, include those on the perfect crystal, and any on an element, but not those behind its hull of competing phases."]}}